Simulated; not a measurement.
{"formula": "PdN2", "space_group": "Pa-3", "property": "orbital make-up of the electronic states", "method": {"name": "r²SCAN, with Löwdin's projections of the states", "program": "our DFT code", "known_error": "In our tests on 61 crystals, our DFT code and VASP agreed within 0.05 eV on a centre and 1 point on a share nine times in ten, but another choice of orbitals often changes a share by 10 to 60% of itself, and typically moves a centre by 0.1 eV, or by 0.3 for an early metal's d and 0.7 for a metal's p."}, "notes": ["Our DFT code projects the states on free atoms' orbitals, made orthogonal by Löwdin's method, and our own script averages over energy, so counts and shares are approximate.", "A shell's centre is the mean energy of the middle 80% of its filled states, over all its element's atoms, and its marks are the means around their 10% and 90% points. Its count includes its share of the bonds, so a formally empty shell has one too.", "What a shell has below the lowest energy that is counted, as in the 2s bands of N, O and F, is left out, so its count can be short.", "Energies are from the Fermi level, and states are counted down to −12 eV. A shell may have gaps between its marks, so its centre is a mean and needn't be a level. Weight in a distant band can pull a mark far out, and the centre too.", "Densities of states are of both spins, and are converged to about 5%, except beside narrow peaks and in dips. Those at the Fermi level are averaged over about 0.1 eV, so beside a steep edge they take in its tail.", "The rest of the states lies in shells that aren't named, such as most elements' outer s, or in no orbital, as between the atoms. Most metals' empty p shells aren't projected on, so their neighbours' counts and shares take in part of that weight."], "caution": "Some of these results are doubtful; see the notes after them.", "values": {"filled_shells": {"Pd 4d": {"electrons_per_atom": 8.8, "centre_eV": -2.83, "lower_mark_eV": -6.0, "upper_mark_eV": -1.5}, "N 2p": {"electrons_per_atom": 3.3, "centre_eV": -6.67, "lower_mark_eV": -9.0, "upper_mark_eV": -1.7}}, "states_at_the_fermi_level_per_eV_per_atom": 0.038, "mean_states_per_eV_per_atom_in_ranges_from_the_fermi_level": {"−1.5 to 0 eV": 0.34, "−0.3 to 0 eV": 0.16, "0 to 0.3 eV": 0.08, "0 to 1.5 eV": 0.36}, "shares_at_the_fermi_level_percent": {"Pd 4d": 52, "N 2p": 36, "the rest": 12}, "states_at_the_fermi_level_per_eV_per_atom_of_its_element": {"Pd 4d": 0.059, "N 2p": 0.021}}, "structure": {"cell": {"a": 5.03}, "sites": [["Pd", "4a", 0, 0, 0], ["N", "8c", 0.4304, 0.4304, 0.4304]], "relaxed_in": "r²SCAN", "starting_structure": "a calculated one from the Materials Cloud three-dimensional crystals database, as copied in the data set Massive Atomic Diversity"}, "ground_state": {"method": "r²SCAN", "program": "our DFT code", "energy_above_hull_meV_per_atom": 433, "magnetic_order": "none"}, "notes_on_the_results": {"notes": ["Averaged over about 0.1 eV, the curve that gives the ranges' means has 0.003 at its own Fermi level, so the figures at the Fermi level depend much on how the states are smeared and sampled.", "Within 1.5 eV of the Fermi level the density of states, per eV and atom and averaged over about 0.1 eV, is highest (0.52) at +1.15 eV. Unaveraged, it is under 0.002, as in a gap or a very light band, from about −0.13 to +0.17 eV.", "The remaining notes are on the crystal's structure and ground state.", "Another structure of this formula, one from the Materials Project in space group Immm, lies 69 meV per atom below the crystal.", "The ground state's bands, in r²SCAN, touch or overlap only slightly, and that functional can close a real gap."]}, "run_times": {"this_property": ["Our DFT code, r²SCAN single point with density of states (12 atoms, 6×6×6 k-mesh, 13×13×13 k-mesh for the density of states): 7 s on 16 vCPUs (AMD EPYC)."]}}